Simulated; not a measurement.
{"formula": "Ba3SrSb2O9", "space_group": "P-3m1", "property": "effective masses", "method": {"name": "r²SCAN without spin–orbit coupling or phonons, as the bare bands' conductivity masses, averaged over each edge's carriers at 300 K", "program": "The DFT code and BoltzTraP2 26.3.1", "known_error": "In our tests against HSE06 with spin–orbit coupling, r²SCAN's mean masses were 8% off for the electrons of 12 semiconductors and 13% off for the holes of nine, which were mostly too light."}, "notes": ["A carrier's mass is the harmonic mean over directions.", "The distance to the next band is the least at one k-point, among the states within 0.1 eV of the edge.", "The remaining notes are on the crystal's structure and ground state.", "The gap in r²SCAN is typically 20 to 30% too narrow, by our tests."], "caution": "The crystal's structure or ground state is in some doubt; see the notes after the results.", "values": {"electron_mass_mₑ": 0.33, "electron_masses_by_direction_mₑ": {"in the ab plane": 0.28, "along c": 0.51}, "electron_density_of_states_mass_mₑ": 0.33, "effective_density_of_conduction_states_at_300_K_per_cm3": 4.8e+18, "conduction_bottom_at": "Γ", "distance_to_the_next_conduction_band_eV": 3.24, "hole_mass_mₑ": 2.5, "hole_masses_by_direction_mₑ": {"in the ab plane": 2.3, "along c": 3.3}, "hole_density_of_states_mass_mₑ": 5.6, "effective_density_of_valence_states_at_300_K_per_cm3": 3.3e+20, "valence_top_at": "A", "distance_to_the_next_valence_band_eV": 0.0}, "structure": {"cell": {"a": 5.961, "c": 7.471}, "sites": [["Ba", "1a", 0, 0, 0], ["Ba", "2d", "1/3", "2/3", 0.3303], ["Sr", "1b", 0, 0, 0.5], ["Sb", "2d", "1/3", "2/3", 0.8395], ["O", "3e", 0.5, 0, 0], ["O", "6i", 0.1775, 0.8225, 0.6974]], "relaxed_in": "r²SCAN", "starting_structure": "a calculated one from the Alexandria database"}, "ground_state": {"method": "r²SCAN", "program": "dft", "energy_above_hull_meV_per_atom": 24, "magnetic_order": "none"}, "notes_on_the_results": {"notes": ["Two bands meet at the valence top, to within 5 meV.", "The remaining notes are on the crystal's structure and ground state.", "The crystal lies 24 meV per atom above another structure of this formula, a measured one (COD 2104083) in space group P-1."]}, "run_times": {"this_property": ["r²SCAN single point with band energies (15 atoms, 48 k-points, bands at 38 k-points): 17 s on 4 vCPUs (AMD EPYC).", "r²SCAN single point with band energies, 5 runs (15 atoms, 48 k-points): from 9 s (bands at 67 k-points) to 17 s (bands at 320 k-points) on 16 vCPUs (AMD EPYC), summing to 62 s.", "BoltzTraP2, band interpolation and Boltzmann transport (15 atoms, 7 bands, 548 irreducible k-points): 18 s on 4 vCPUs (Intel Xeon).", "Together these used 19 vCPU-minutes."]}}